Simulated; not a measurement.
{"series": "A free film of a compound in the phase antipolar orthorhombic (Pbca) with (100) faces, 6 layers of cations thick, at its crystal's own lattice, with 1 × (HF taken up) on each face of the cell", "what_changes": "the compound", "about": "These values are gathered from the members' own records, and the series may have further members that aren't given here. A pair of members is compared in the methods that have both. The methods disagree on it if two put it in opposite orders, each by more than any stated margin, and it's otherwise too close to tell if one is within that margin. Signs are counted likewise. A percentage is null where the mean size is within the margin. Agreement between methods doesn't show that they're right.", "quantities": [{"quantity": "the mean surface energy of its two faces, against free HF at 0 K, in J/m²", "methods_and_checks": ["Single points, in VASP unless another code is named, on r²SCAN+rVV10 structures that the learned potential PET-MAD searched, at 0 K with static nuclei. One-shot HSE06 is HSE06's energy and levels on r²SCAN+rVV10's orbitals, without self-consistency. It hasn't been checked against measurements. A search with twice the effort, from another seed, found a lower form, by over 0.02 J/m², in 3 of 34 films with an ending or moved ions that keep their phase. The largest gain was 0.09 J/m², or 8% of their mean surface energy. The records give the forms so found, but a film with no such start may have missed as much."], "members": [{"member": "HfO2", "note": "The bare film that its change counts from is only metastable, 0.37 J/m² over one that has left the phase, in r²SCAN+rVV10.", "r²SCAN+rVV10": 0.792, "r²SCAN": 0.599, "PBEsol": 0.544, "LDA": 0.556, "one-shot HSE06": 0.552, "HSE06": 0.545}, {"member": "ZrO2", "note": "The bare film that its change counts from is only metastable, 0.33 J/m² over one that has left the phase, in r²SCAN+rVV10.", "r²SCAN+rVV10": 0.675, "r²SCAN": 0.497, "PBEsol": 0.442, "LDA": 0.461, "one-shot HSE06": 0.457, "HSE06": 0.453}, {"member": "Hf0.5Zr0.5O2", "note": "The bare film that its change counts from is only metastable, 0.36 J/m² over one that has left the phase, in r²SCAN+rVV10.", "r²SCAN+rVV10": 0.725, "r²SCAN": 0.541, "PBEsol": 0.492, "LDA": 0.51, "one-shot HSE06": 0.505, "HSE06": 0.5}], "agreement": {"margin": 0.02, "all methods": {"on_each_member's_sign": {"agree": 3, "disagree": 0}, "on_each_pair's_order": {"agree": 3, "disagree": 0}}, "r²SCAN against r²SCAN+rVV10": {"on_each_member's_sign": {"agree": 3, "disagree": 0}, "on_each_pair's_order": {"agree": 3, "disagree": 0}, "mean_difference": -0.185, "mean_absolute_difference_as_percent_of_the_mean_size": 25.3, "mean_absolute_difference_in_changes_between_members_as_percent_of_their_mean_size": 12.8}, "PBEsol against r²SCAN+rVV10": {"on_each_member's_sign": {"agree": 3, "disagree": 0}, "on_each_pair's_order": {"agree": 3, "disagree": 0}, "mean_difference": -0.238, "mean_absolute_difference_as_percent_of_the_mean_size": 32.6, "mean_absolute_difference_in_changes_between_members_as_percent_of_their_mean_size": 12.8}, "LDA against r²SCAN+rVV10": {"on_each_member's_sign": {"agree": 3, "disagree": 0}, "on_each_pair's_order": {"agree": 3, "disagree": 0}, "mean_difference": -0.222, "mean_absolute_difference_as_percent_of_the_mean_size": 30.3, "mean_absolute_difference_in_changes_between_members_as_percent_of_their_mean_size": 18.8}, "one-shot HSE06 against r²SCAN+rVV10": {"on_each_member's_sign": {"agree": 3, "disagree": 0}, "on_each_pair's_order": {"agree": 3, "disagree": 0}, "mean_difference": -0.226, "mean_absolute_difference_as_percent_of_the_mean_size": 30.9, "mean_absolute_difference_in_changes_between_members_as_percent_of_their_mean_size": 18.8}, "HSE06 against r²SCAN+rVV10": {"on_each_member's_sign": {"agree": 3, "disagree": 0}, "on_each_pair's_order": {"agree": 3, "disagree": 0}, "mean_difference": -0.231, "mean_absolute_difference_as_percent_of_the_mean_size": 31.7, "mean_absolute_difference_in_changes_between_members_as_percent_of_their_mean_size": 21.4}}}, {"quantity": "the film's energy over the compound's usual crystal, against free HF at 0 K, in meV per cation", "methods_and_checks": ["Single points, in VASP unless another code is named, on r²SCAN+rVV10 structures that the learned potential PET-MAD searched, at 0 K with static nuclei. One-shot HSE06 is HSE06's energy and levels on r²SCAN+rVV10's orbitals, without self-consistency. It hasn't been checked against measurements. A search with twice the effort, from another seed, found a lower form, by over 0.02 J/m², in 3 of 34 films with an ending or moved ions that keep their phase. The largest gain was 0.09 J/m², or 8% of their mean surface energy. The records give the forms so found, but a film with no such start may have missed as much."], "members": [{"member": "HfO2", "note": "The bare film that its change counts from is only metastable, 0.37 J/m² over one that has left the phase, in r²SCAN+rVV10.", "r²SCAN+rVV10": 240.7, "r²SCAN": 208.0, "PBEsol": 191.0, "LDA": 181.1, "one-shot HSE06": 208.0, "HSE06": 206.8}, {"member": "ZrO2", "note": "The bare film that its change counts from is only metastable, 0.33 J/m² over one that has left the phase, in r²SCAN+rVV10.", "r²SCAN+rVV10": 208.9, "r²SCAN": 178.1, "PBEsol": 164.0, "LDA": 154.7, "one-shot HSE06": 181.8, "HSE06": 181.1}, {"member": "Hf0.5Zr0.5O2", "note": "The bare film that its change counts from is only metastable, 0.36 J/m² over one that has left the phase, in r²SCAN+rVV10.", "r²SCAN+rVV10": 221.7, "r²SCAN": 190.3, "PBEsol": 176.6, "LDA": 167.6, "one-shot HSE06": 194.0, "HSE06": 193.4}], "agreement": {"margin": 3.0, "all methods": {"on_each_member's_sign": {"agree": 3, "disagree": 0}, "on_each_pair's_order": {"agree": 3, "disagree": 0}}, "r²SCAN against r²SCAN+rVV10": {"on_each_member's_sign": {"agree": 3, "disagree": 0}, "on_each_pair's_order": {"agree": 3, "disagree": 0}, "mean_difference": -31.6, "mean_absolute_difference_as_percent_of_the_mean_size": 14.1, "mean_absolute_difference_in_changes_between_members_as_percent_of_their_mean_size": 6.0}, "PBEsol against r²SCAN+rVV10": {"on_each_member's_sign": {"agree": 3, "disagree": 0}, "on_each_pair's_order": {"agree": 3, "disagree": 0}, "mean_difference": -46.6, "mean_absolute_difference_as_percent_of_the_mean_size": 20.8, "mean_absolute_difference_in_changes_between_members_as_percent_of_their_mean_size": 15.1}, "LDA against r²SCAN+rVV10": {"on_each_member's_sign": {"agree": 3, "disagree": 0}, "on_each_pair's_order": {"agree": 3, "disagree": 0}, "mean_difference": -56.0, "mean_absolute_difference_as_percent_of_the_mean_size": 25.0, "mean_absolute_difference_in_changes_between_members_as_percent_of_their_mean_size": 17.3}, "one-shot HSE06 against r²SCAN+rVV10": {"on_each_member's_sign": {"agree": 3, "disagree": 0}, "on_each_pair's_order": {"agree": 3, "disagree": 0}, "mean_difference": -29.2, "mean_absolute_difference_as_percent_of_the_mean_size": 13.0, "mean_absolute_difference_in_changes_between_members_as_percent_of_their_mean_size": 17.6}, "HSE06 against r²SCAN+rVV10": {"on_each_member's_sign": {"agree": 3, "disagree": 0}, "on_each_pair's_order": {"agree": 3, "disagree": 0}, "mean_difference": -30.0, "mean_absolute_difference_as_percent_of_the_mean_size": 13.4, "mean_absolute_difference_in_changes_between_members_as_percent_of_their_mean_size": 19.2}}}, {"quantity": "the film's gap, in eV", "methods_and_checks": ["Single points, in VASP unless another code is named, on r²SCAN+rVV10 structures that the learned potential PET-MAD searched, at 0 K with static nuclei. One-shot HSE06 is HSE06's energy and levels on r²SCAN+rVV10's orbitals, without self-consistency. The crystals' ionisation energies in HSE06, one-shot or self-consistent, against 9 from photoemission on oxides and GaN: 7% off on average (our mark is 10%), and 3 are too large in size; the changes between them are 71% off (mark 50%), and 24 of 27 go the right way. This missed our marks. A search with twice the effort, from another seed, found a lower form, by over 0.02 J/m², in 3 of 34 films with an ending or moved ions that keep their phase. The largest gain was 0.09 J/m², or 8% of their mean surface energy. The records give the forms so found, but a film with no such start may have missed as much. With hydrogen on the faces, the levels depend on which of several nearly tied arrangements is lowest. In 33 of our first 94 watered films with several forms, those within 0.1 eV of each other differed by over 0.5 eV in the vacuum's step, and by up to 1.9 eV, or 30% of an ionisation energy. One-shot gaps are wider than self-consistent ones by 10% in TiO2, 32% in CeO2, and within 5% of them in our other compounds that had both."], "members": [{"member": "HfO2", "note": "The bare film that its change counts from is only metastable, 0.37 J/m² over one that has left the phase, in r²SCAN+rVV10.", "r²SCAN+rVV10": 4.78, "one-shot HSE06": 6.06, "HSE06": 5.94}, {"member": "ZrO2", "note": "The bare film that its change counts from is only metastable, 0.33 J/m² over one that has left the phase, in r²SCAN+rVV10.", "r²SCAN+rVV10": 4.3, "one-shot HSE06": 5.55, "HSE06": 5.44}, {"member": "Hf0.5Zr0.5O2", "note": "The bare film that its change counts from is only metastable, 0.36 J/m² over one that has left the phase, in r²SCAN+rVV10.", "r²SCAN+rVV10": 4.48, "one-shot HSE06": 5.74, "HSE06": 5.63}], "agreement": {"margin": 0.05, "all methods": {"on_each_member's_sign": {"agree": 3, "disagree": 0}, "on_each_pair's_order": {"agree": 3, "disagree": 0}}, "one-shot HSE06 against r²SCAN+rVV10": {"on_each_member's_sign": {"agree": 3, "disagree": 0}, "on_each_pair's_order": {"agree": 3, "disagree": 0}, "mean_difference": 1.26, "mean_absolute_difference_as_percent_of_the_mean_size": 27.9, "mean_absolute_difference_in_changes_between_members_as_percent_of_their_mean_size": 6.2}, "HSE06 against r²SCAN+rVV10": {"on_each_member's_sign": {"agree": 3, "disagree": 0}, "on_each_pair's_order": {"agree": 3, "disagree": 0}, "mean_difference": 1.15, "mean_absolute_difference_as_percent_of_the_mean_size": 25.4, "mean_absolute_difference_in_changes_between_members_as_percent_of_their_mean_size": 4.2}}}, {"quantity": "the crystal's ionisation energy through the film's faces, as their mean, in eV", "methods_and_checks": ["Single points, in VASP unless another code is named, on r²SCAN+rVV10 structures that the learned potential PET-MAD searched, at 0 K with static nuclei. One-shot HSE06 is HSE06's energy and levels on r²SCAN+rVV10's orbitals, without self-consistency. The crystals' ionisation energies in HSE06, one-shot or self-consistent, against 9 from photoemission on oxides and GaN: 7% off on average (our mark is 10%), and 3 are too large in size; the changes between them are 71% off (mark 50%), and 24 of 27 go the right way. This missed our marks. A search with twice the effort, from another seed, found a lower form, by over 0.02 J/m², in 3 of 34 films with an ending or moved ions that keep their phase. The largest gain was 0.09 J/m², or 8% of their mean surface energy. The records give the forms so found, but a film with no such start may have missed as much. With hydrogen on the faces, the levels depend on which of several nearly tied arrangements is lowest. In 33 of our first 94 watered films with several forms, those within 0.1 eV of each other differed by over 0.5 eV in the vacuum's step, and by up to 1.9 eV, or 30% of an ionisation energy. One-shot gaps are wider than self-consistent ones by 10% in TiO2, 32% in CeO2, and within 5% of them in our other compounds that had both."], "members": [{"member": "HfO2", "note": "The bare film that its change counts from is only metastable, 0.37 J/m² over one that has left the phase, in r²SCAN+rVV10.", "r²SCAN+rVV10": 8.41, "one-shot HSE06": 9.17, "HSE06": 9.22}, {"member": "ZrO2", "note": "The bare film that its change counts from is only metastable, 0.33 J/m² over one that has left the phase, in r²SCAN+rVV10.", "r²SCAN+rVV10": 8.32, "one-shot HSE06": 9.07, "HSE06": 9.14}, {"member": "Hf0.5Zr0.5O2", "note": "The bare film that its change counts from is only metastable, 0.36 J/m² over one that has left the phase, in r²SCAN+rVV10.", "r²SCAN+rVV10": 8.24, "one-shot HSE06": 9.0, "HSE06": 9.05}], "agreement": {"margin": 0.05, "all methods": {"on_each_member's_sign": {"agree": 3, "disagree": 0}, "on_each_pair's_order": {"agree": 3, "disagree": 0}}, "one-shot HSE06 against r²SCAN+rVV10": {"on_each_member's_sign": {"agree": 3, "disagree": 0}, "on_each_pair's_order": {"agree": 3, "disagree": 0}, "mean_difference": 0.757, "mean_absolute_difference_as_percent_of_the_mean_size": 9.1, "mean_absolute_difference_in_changes_between_members_as_percent_of_their_mean_size": 5.9}, "HSE06 against r²SCAN+rVV10": {"on_each_member's_sign": {"agree": 3, "disagree": 0}, "on_each_pair's_order": {"agree": 3, "disagree": 0}, "mean_difference": 0.813, "mean_absolute_difference_as_percent_of_the_mean_size": 9.8, "mean_absolute_difference_in_changes_between_members_as_percent_of_their_mean_size": 5.9}}}, {"quantity": "the energy of the change from the bare film, against free HF at 0 K, in eV for each (HF taken up)", "methods_and_checks": ["Single points, in VASP unless another code is named, on r²SCAN+rVV10 structures that the learned potential PET-MAD searched, at 0 K with static nuclei. One-shot HSE06 is HSE06's energy and levels on r²SCAN+rVV10's orbitals, without self-consistency. It hasn't been checked against measurements. A search with twice the effort, from another seed, found a lower form, by over 0.02 J/m², in 3 of 34 films with an ending or moved ions that keep their phase. The largest gain was 0.09 J/m², or 8% of their mean surface energy. The records give the forms so found, but a film with no such start may have missed as much."], "members": [{"member": "HfO2", "note": "The bare film that its change counts from is only metastable, 0.37 J/m² over one that has left the phase, in r²SCAN+rVV10.", "r²SCAN+rVV10": -2.591, "r²SCAN": -2.483, "PBEsol": -2.305, "LDA": -2.645, "one-shot HSE06": -2.307, "HSE06": -2.308}, {"member": "ZrO2", "note": "The bare film that its change counts from is only metastable, 0.33 J/m² over one that has left the phase, in r²SCAN+rVV10.", "r²SCAN+rVV10": -2.41, "r²SCAN": -2.307, "PBEsol": -2.145, "LDA": -2.486, "one-shot HSE06": -2.167, "HSE06": -2.17}, {"member": "Hf0.5Zr0.5O2", "note": "The bare film that its change counts from is only metastable, 0.36 J/m² over one that has left the phase, in r²SCAN+rVV10.", "r²SCAN+rVV10": -2.498, "r²SCAN": -2.39, "PBEsol": -2.214, "LDA": -2.551, "one-shot HSE06": -2.224, "HSE06": -2.223}], "agreement": {"margin": 0.03, "all methods": {"on_each_member's_sign": {"agree": 3, "disagree": 0}, "on_each_pair's_order": {"agree": 3, "disagree": 0}}, "r²SCAN against r²SCAN+rVV10": {"on_each_member's_sign": {"agree": 3, "disagree": 0}, "on_each_pair's_order": {"agree": 3, "disagree": 0}, "mean_difference": 0.106, "mean_absolute_difference_as_percent_of_the_mean_size": 4.3, "mean_absolute_difference_in_changes_between_members_as_percent_of_their_mean_size": 2.8}, "PBEsol against r²SCAN+rVV10": {"on_each_member's_sign": {"agree": 3, "disagree": 0}, "on_each_pair's_order": {"agree": 3, "disagree": 0}, "mean_difference": 0.278, "mean_absolute_difference_as_percent_of_the_mean_size": 11.1, "mean_absolute_difference_in_changes_between_members_as_percent_of_their_mean_size": 11.6}, "LDA against r²SCAN+rVV10": {"on_each_member's_sign": {"agree": 3, "disagree": 0}, "on_each_pair's_order": {"agree": 3, "disagree": 0}, "mean_difference": -0.061, "mean_absolute_difference_as_percent_of_the_mean_size": 2.4, "mean_absolute_difference_in_changes_between_members_as_percent_of_their_mean_size": 12.7}, "one-shot HSE06 against r²SCAN+rVV10": {"on_each_member's_sign": {"agree": 3, "disagree": 0}, "on_each_pair's_order": {"agree": 3, "disagree": 0}, "mean_difference": 0.267, "mean_absolute_difference_as_percent_of_the_mean_size": 10.7, "mean_absolute_difference_in_changes_between_members_as_percent_of_their_mean_size": 22.7}, "HSE06 against r²SCAN+rVV10": {"on_each_member's_sign": {"agree": 3, "disagree": 0}, "on_each_pair's_order": {"agree": 3, "disagree": 0}, "mean_difference": 0.266, "mean_absolute_difference_as_percent_of_the_mean_size": 10.6, "mean_absolute_difference_in_changes_between_members_as_percent_of_their_mean_size": 23.8}}}, {"quantity": "the mean surface stress, in N/m", "methods_and_checks": ["Single points, in VASP unless another code is named, on r²SCAN+rVV10 structures that the learned potential PET-MAD searched, at 0 K with static nuclei. One-shot HSE06 is HSE06's energy and levels on r²SCAN+rVV10's orbitals, without self-consistency. It hasn't been checked against measurements. A search with twice the effort, from another seed, found a lower form, by over 0.02 J/m², in 3 of 34 films with an ending or moved ions that keep their phase. The largest gain was 0.09 J/m², or 8% of their mean surface energy. The records give the forms so found, but a film with no such start may have missed as much."], "members": [{"member": "HfO2", "note": "The bare film that its change counts from is only metastable, 0.37 J/m² over one that has left the phase, in r²SCAN+rVV10.", "r²SCAN+rVV10": -1.36}, {"member": "ZrO2", "note": "The bare film that its change counts from is only metastable, 0.33 J/m² over one that has left the phase, in r²SCAN+rVV10.", "r²SCAN+rVV10": -1.29}, {"member": "Hf0.5Zr0.5O2", "note": "The bare film that its change counts from is only metastable, 0.36 J/m² over one that has left the phase, in r²SCAN+rVV10.", "r²SCAN+rVV10": -1.17}]}]}